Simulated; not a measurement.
{"formula": "Bi2Sn2Se5", "space_group": "P-3m1", "property": "lattice thermal conductivity", "of": {"temperature_K": 300}, "method": {"name": "the phonons' Boltzmann equation with three-phonon, four-phonon and isotope scattering, and wave-like tunnelling between branches, on forces from r²SCAN+rVV10", "program": "The DFT code, phono3py 4.13 and FourPhonon 1.3, with our own scripts for the force constants", "known_error": "Our test against measurement left out runs that failed such a check."}, "notes": ["The crystal is taken as perfectly ordered, and any mixing of its elements on one kind of site, as in a solid solution, would usually lower the conductivity, and greatly if their masses differ widely.", "An element's sites are numbered in the order in which the structure lists them.", "Wavevectors q are in the reciprocal axes of the conventional cell.", "The vibrations are calculated without spin–orbit coupling, which can shift them with such heavy atoms.", "The remaining notes are on the crystal's structure and ground state.", "Without spin–orbit coupling, the gap in r²SCAN+rVV10 of a compound of Pb, Bi or Po can be far wider than the real one, as it is in PbTe and Bi₂Te₃.", "With spin–orbit coupling a gap in r²SCAN+rVV10 is usually too narrow, so it needn't be nearer the real one than the gap without."], "caution": "Some of these results are doubtful; see the notes after them.", "values": {"conductivity_W_per_m_K": null}, "structure": {"cell": {"a": 4.182, "c": 16.697}, "sites": [["Bi", "2c", 0, 0, 0.3261], ["Sn", "2d", "1/3", "2/3", 0.1061], ["Se", "1a", 0, 0, 0], ["Se", "2d", "1/3", "2/3", 0.4173], ["Se", "2d", "1/3", "2/3", 0.7904]], "relaxed_in": "r²SCAN+rVV10", "starting_structure": "a calculated one, made by putting other elements into a structure from the Materials Project or the Crystallography Open Database and relaxing it with the learned potential PET-OMat"}, "ground_state": {"method": "r²SCAN+rVV10", "program": "dft", "energy_above_hull_meV_per_atom": 18, "magnetic_order": "none"}, "notes_on_the_results": {"notes": ["The conductivity isn't settled, since much of the heat would pass by tunnelling between modes, which this method overestimates in a crystal of weakly bound layers, chains or molecules.", "The solution itself came to 0.94 W/(m K), as a mean over directions. That and the figures below may be far off, and count as no values. The force constants were fitted to the forces in 100 randomly displaced supercells, with Born charges found by perturbation theory with r²SCAN.", "By direction, the solution came to 1.18 W/(m K) in the plane of a and b, and 0.47 along c. The lowest isn't settled, since much of it is tunnelling between modes, which this method overestimates across weakly bound layers or chains.", "The heat capacity is 1.44 MJ/(m³ K). In displacements as large as classical thermal motion's, the cubic forces are 22% of the harmonic ones. The strongest bonds set that figure, which says little of a loosely held atom. Over all the modes, most of which carry little heat, the phonons' widths are on average 7.0% of their frequencies. Four-phonon collisions make 11% of the scattering of those that carry the heat.", "Half of the heat is carried by phonons below 33 cm⁻¹, and nine tenths below 106, in a spectrum that reaches 175. Half is carried by free paths of over 7.9 nm, in modes that hold 1.9% of the heat capacity. Half is carried by phonons that are faster than 1.3 km/s, and half by those that live longer than 5.6 ps. These medians follow whichever modes still carry the heat, so more scattering can raise them.", "By frequency, in steps of 20 cm⁻¹ from zero, the shares of the heat are 31, 29, 17, 4, 6, 6 and 2%, with 5% above 140. By branch, counted from the lowest at each wavevector, the first 6 carry 27, 18, 16, 6, 6 and 3%, and the other 21 together 24%.", "These are the 8 modes with the largest shares of the heat on this mesh of 1,445 wavevectors, each with its number of equivalent wavevectors, its frequency, speed and lifetime, and their joint share: branch 3 at q = (1/17, 0, 0), ×6, 19 cm⁻¹, 3.3 km/s, 17 ps, 3.9%; branch 1 at q = (1/17, 0, 0), ×6, 10 cm⁻¹, 2.2 km/s, 30 ps, 3.1%; branch 1 at q = (1/17, 0, 1/5), ×6, 12 cm⁻¹, 2.2 km/s, 28 ps, 2.4%; branch 2 at q = (1/17, 0, 0), ×6, 10 cm⁻¹, 1.9 km/s, 30 ps, 2.4%; branch 3 at q = (1/17, 0, 1/5), ×6, 20 cm⁻¹, 2.7 km/s, 19 ps, 2.3%; branch 1 at q = (0, 1/17, 1/5), ×6, 9 cm⁻¹, 1.3 km/s, 74 ps, 2.2%; branch 2 at q = (0, 1/17, 1/5), ×6, 10 cm⁻¹, 1.5 km/s, 50 ps, 1.8%; branch 3 at q = (0, 0, 1/5), ×2, 11 cm⁻¹, 2.6 km/s, 36 ps, 1.3%. The modes nearest Γ also stand for the longer waves that the mesh misses, so their shares, and those of the lowest frequencies, depend on the mesh.", "It would be 10% higher without four-phonon scattering, the same with one isotope of each element, and 1% lower by relaxation times, which treat every collision as resisting the flow. Tunnelling between modes gives 32% of it, or 0.30 W/(m K), which is left out of the shares of the heat above. Our own correction for the longest sound waves, which phono3py's mesh samples poorly, gives 6% of the conductivity. In grains of 100 nm, whose walls scatter every phonon, it is 0.84 W/(m K), or 89% as much. That includes 0.30 W/(m K) of tunnelling, which was calculated again with the walls' scattering added to the modes' widths. Of the heat in those grains, tunnelling aside, half is carried below 38 cm⁻¹ and nine tenths below 111, and the lowest three branches carry 54%. Tunnelling isn't calculated again for the mean values without four-phonon scattering and with one isotope of each element, but is held at 0.30 W/(m K).", "By the fitted force constants, the lowest optical mode at Γ is 26 cm⁻¹, moving the atoms mostly perpendicular to c, with 73% of its kinetic energy on Bi and 20% on Se (14% on Se2); and the lowest mode of the waves that double the cell, at A, is 14 cm⁻¹, moving the atoms mostly perpendicular to c, with 41% of its kinetic energy on Bi, 34% on Sn and 25% on Se. Under 40 cm⁻¹ the fit can be off by tens of cm⁻¹, and can hide a weak instability. A mode can be low because its atoms are heavy, so these shares needn't show which atom is held most loosely.", "At 300 K its phonons are strongly damped. Heat then also shifts their frequencies, which is left out, and can change the value by a third or more.", "A separate calculation of its harmonic spectrum, by frozen waves, found no imaginary mode at its own wavevectors."]}, "run_times": {"this_property": ["Drawing of randomly displaced supercells: 1 s on 4 vCPUs (AMD EPYC).", "r²SCAN+rVV10 single point, 104 runs: from 13 s (27 atoms, 32 k-points) to 54 s (45 atoms, 24 k-points) on 16 vCPUs, summing to 59 min.", "r²SCAN DFPT permittivity and Born charges with their ground state (9 atoms, 225 k-points, 2,304-point k-mesh for the density and further k-points of its own for the field's response): 83 s on 16 vCPUs (AMD EPYC).", "phono3py and FourPhonon, phonon Boltzmann transport with three-phonon scattering and randomly sampled four-phonon processes, after a fit of force constants to given forces (9 atoms, 1,445 three-phonon q-points): 7.6 min on 16 vCPUs (AMD EPYC).", "Together these used 18 vCPU-hours."]}}